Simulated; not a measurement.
{"formula": "RhAs3", "space_group": "Im-3", "property": "the elastic constants, and the bulk, shear and Young's moduli, in HSE06", "method": {"name": "small strains in HSE06, starting from the crystal as relaxed in HSE06", "program": "dft", "run_in": "HSE06", "as_run": ["The DFT code strained the relaxed crystal in HSE06. Its stresses are corrected for a coarse k-mesh by runs of r²SCAN. r²SCAN has next to no gap there, so a second coarse mesh checks that correction."], "in_general": "The crystal is relaxed in HSE06, with D3 dispersion if its ground state is in HSE06+D3 or has layers, chains or molecules, and strained slightly along each independent direction, in its magnetic order. Each cell's atoms are relaxed on a coarse k-mesh, and r²SCAN's change of stress on a fine one corrects for that, except in magnetic, correlated or nearly gapless insulators. The moduli are Hill's means at 0 K. The DFT code relaxes the crystal and each strained cell's atoms, and gives the stresses. Our own scripts combine them and fit the constants.", "caveats": ["Those differ slightly, which adds to the error of any difference between the runs, and can by itself fail a check."]}, "values": {"bulk_modulus_in_HSE06_in_GPa": 135, "shear_modulus_in_HSE06_in_GPa": 88, "Young's_modulus_in_HSE06_in_GPa": 217}, "structure": {"cell": {"a": 8.455}, "sites": [["Rh", "8c", 0.25, 0.25, 0.25], ["As", "24g", 0, 0.1459, 0.349]], "relaxed_in": "HSE06", "starting_structure": "a measured one from the Crystallography Open Database"}, "notes_on_the_results": {"notes": ["The DFT code strained the relaxed crystal in HSE06. Its stresses are corrected for a coarse k-mesh by runs of r²SCAN. r²SCAN has next to no gap there, so a second coarse mesh checks that correction.", "Elastic constants in GPa (atoms relaxed under strains of about 2%): C₁₁ = 261, C₁₂ = 72.1, C₄₄ = 84.1.", "A polycrystal, by Hill's mean: bulk modulus 135 GPa, shear modulus 88.2 GPa, Young's modulus 217 GPa, Poisson's ratio 0.23.", "With 64 k-points on the coarse mesh in place of 27, the bulk and shear moduli are 135 and 88.2 GPa, and single strains' stiffnesses move by up to 1%.", "Held at HSE06's lattice and not its own, and with its atoms relaxed, r²SCAN gives a bulk modulus of 138 GPa and a shear modulus of 86.1 GPa."], "on_the_method": {"caveats": ["With 64 k-points on the coarse mesh in place of 27, the bulk and shear moduli are 135 and 88.2 GPa, and single strains' stiffnesses move by up to 1%."]}}, "run_times": {"this_calculation": ["r²SCAN relaxation in a fixed cell for the elastic constants, 3 runs (16 atoms, 8×8×8 k-mesh): from 19 s (3 steps) to 4.9 min (5 steps) on 16 vCPUs, summing to 8.3 min.", "HSE06 relaxation in a fixed cell for the elastic constants, 2 runs (16 atoms, 3×3×3 k-mesh, 4 steps): 2.2 to 7.1 min each on 16 vCPUs.", "r²SCAN single point for the elastic constants, 4 runs (16 atoms): from 17 s (3×3×3 k-mesh) to 27 s (4×4×4 k-mesh) on 4 vCPUs (AMD EPYC), summing to 88 s.", "r²SCAN single point for the elastic constants, 2 runs (16 atoms, 8×8×8 k-mesh): 57 to 59 s each on 16 vCPUs (Intel Xeon).", "HSE06 single point for the elastic constants, 2 runs (16 atoms, 4×4×4 k-mesh): 6.5 to 7.8 min each on 16 vCPUs (Intel Xeon).", "Together these used 9.1 vCPU-hours."]}}